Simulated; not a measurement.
{"formula": "LuNiOsSi2", "space_group": "I-4m2", "property": "relaxed structure and formation energy", "method": {"name": "r²SCAN", "program": "dft", "known_error": "On alloys and other crystals with few anions or none in our tests, it missed measured formation enthalpies by 0.05 eV per atom and volumes by 1.5% on average. Its competing phases and elements may have used any of our builds. Put on one zero, their energies agreed within 0.13 meV per atom in nine of ten, but about one magnetic run in fifty ended in another state."}, "notes": ["A learned potential took the relaxation's first steps, and DFT finished it. No distortion of lower symmetry was looked for, except any that an order of spins or orbitals brings, so the crystal may be unstable against one.", "The values with spin–orbit coupling rest on a further run, with no atom moved. All the others leave it out.", "The hull is built from a list of measured and predicted phases of these elements, in the same method. Most of those were relaxed by a learned potential and then loosely by DFT, which in a few left the potential's cell as it was.", "In our tests the cohesive energies of 22 transition metals missed by 0.4 eV per atom on average, and a compound carries its elements' errors in proportion.", "The states at the Fermi level are averaged over about 0.1 eV.", "Our list of phases has no other structure of this formula, so none was compared."], "structure": {"cell": {"a": 3.921, "c": 9.905}, "sites": [["Lu", "2a", 0, 0, 0], ["Ni", "2c", 0, 0.5, 0.25], ["Os", "2d", 0, 0.5, 0.75], ["Si", "4e", 0, 0, 0.3787]], "relaxed_in": "r²SCAN", "before_relaxation": {"source": "a calculated one, made by putting other elements into a structure from the Materials Project or the Crystallography Open Database and relaxing it with the learned potential PET-OMat", "space_group": "I-4m2", "cell": {"a": 3.953, "c": 9.917}, "sites": [["Lu", "2a", 0, 0, 0], ["Ni", "2c", 0, 0.5, 0.25], ["Os", "2d", 0, 0.5, 0.75], ["Si", "4e", 0, 0, 0.3793]]}}, "values": {"formation_energy_eV_per_atom": -0.79, "energy_above_hull_meV_per_atom": 2, "cohesive_energy_eV_per_atom": 6.08, "band_gap_eV": 0.0, "states_at_fermi_level_per_eV_per_atom": 0.37, "unenhanced_sommerfeld_coefficient_mJ_per_K2_per_mol_of_atoms": 0.86, "density_g_per_cm3": 10.47, "volume_Å3_per_atom": 15.23, "magnetic_order": "none", "formation_energy_with_spin_orbit_eV_per_atom": -0.783, "band_gap_with_spin_orbit_eV": 0.0, "states_at_fermi_level_with_spin_orbit_per_eV_per_atom": 0.36, "dimensions_of_bonding": 3, "is_polar": false, "nearest_neighbours_Å": {"Ni–Si": 2.34, "Os–Si": 2.34, "Lu–Si": 3.02}, "neighbours": {"Lu": "8 Si at 3.02 Å, 4 Ni at 3.16 Å and 4 Os at 3.16 Å", "Ni": "4 Si at 2.34 Å, 4 Os at 2.77 Å and 4 Lu at 3.16 Å", "Os": "4 Si at 2.34 Å, 4 Ni at 2.77 Å and 4 Lu at 3.16 Å", "Si": "2 Ni at 2.34 Å, 2 Os at 2.34 Å, 1 Si at 2.40 Å and 4 Lu at 3.02 Å"}, "shortest_distances_of_other_pairs_Å": {"Lu–Lu": 3.92, "Ni–Ni": 3.92, "Os–Os": 3.92}, "lowest_mixture_of_other_formulas": [{"formula": "LuNi2Si2", "space_group": "I4/mmm", "share_of_atoms": 0.5, "formation_energy_eV_per_atom": -0.845, "structure_is_from": "the Materials Project"}, {"formula": "LuOs2Si2", "space_group": "I4/mmm", "share_of_atoms": 0.5, "formation_energy_eV_per_atom": -0.737, "structure_is_from": "the Materials Project"}], "energy_above_that_mixture_meV_per_atom": 2}, "notes_on_the_results": {"notes": ["The formation energy is relative to hcp Lu (ferromagnetic in r²SCAN, unlike the real metal; the moments lower that metal by about 25 meV per Lu atom), ferromagnetic fcc Ni, hcp Os and diamond Si.", "No lower state came from starting with parallel or opposed spins."]}, "run_times": {"relaxation_and_ground_state": ["r²SCAN single point, 9 runs: from 7 s (5 atoms, 400 k-points, light settings) to 35 s (10 atoms, 200 k-points, spin-polarised, light settings) on 4 vCPUs (Intel Xeon), summing to 2.5 min.", "r²SCAN single point (10 atoms, 288 k-points, spin-polarised, light settings): 19 s on 16 vCPUs (Intel Xeon).", "r²SCAN relaxation, 2 runs (5 atoms, 5 steps): 14 s (512 k-points) and 39 s (1,125 k-points) on 4 vCPUs (Intel Xeon).", "r²SCAN single point with band energies (5 atoms, 576 k-points, bands at 284 k-points): 28 s on 4 vCPUs (Intel Xeon).", "r²SCAN single point with density of states (5 atoms, 243 k-points, 1,944-point k-mesh for the density of states): 19 s on 4 vCPUs (Intel Xeon).", "r²SCAN+SOC single point with density of states (5 atoms, 243 k-points, 1,944-point k-mesh for the density of states): 18 s on 16 vCPUs (Intel Xeon).", "Together these used 27 vCPU-minutes."]}}